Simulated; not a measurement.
{"series": "Loss of hmds from Bi(hmds)Z2 as a radical, in the gas", "what_changes": "the ligand Z, which stays", "about": "These values are gathered from the members' own records, and the series may have further members that aren't given here. A pair of members is compared in the methods that have both. The methods disagree on it if two put it in opposite orders, each by more than any stated margin, and it's otherwise too close to tell if one is within that margin. Signs are counted likewise. A percentage is null where the mean size is within the margin. Agreement between methods doesn't show that they're right.", "quantities": [{"quantity": "the reaction's enthalpy at 298 K, in kJ/mol", "methods_and_checks": ["Single points, in Gaussian bases, on PBE0-D3(BJ) structures, with shared vibrational and spin–orbit terms. CCSD(T) is in a triple-zeta basis, with MP2's correction to quadruple zeta. A member may never have been made. The check that follows covers only the members that are marked as within it. On 36 measured main-group bond enthalpies (nearly all to H, halogens or alkyls, and none of them to Ga or In), ωB97M-V is off by a mean of 10 kJ/mol (3.1%), and passes the marks that were set beforehand."], "members": [{"member": "BiH2(hmds) (Z = H)", "ωB97M-V": 238.1, "PBE0-D3(BJ)": 232.6, "r²SCAN-D4": 216.0, "ωB97M(2)": 249.1, "CCSD(T)": 247.7}, {"member": "BiMe2(hmds) (Z = Me)", "ωB97M-V": 251.7, "PBE0-D3(BJ)": 244.6, "r²SCAN-D4": 228.3, "ωB97M(2)": 262.3, "CCSD(T)": 261.8}, {"member": "BiCl2(hmds) (Z = Cl)", "ωB97M-V": 260.7, "PBE0-D3(BJ)": 257.4, "r²SCAN-D4": 242.7, "ωB97M(2)": 275.1, "CCSD(T)": 273.9}, {"member": "Bi(hmds)3 (Z = hmds, bis(trimethylsilyl)amido)", "ωB97M-V": 233.7, "PBE0-D3(BJ)": 228.9, "r²SCAN-D4": 209.5, "ωB97M(2)": 239.0}], "agreement": {"margin": 4.0, "all methods": {"on_each_member's_sign": {"agree": 4, "disagree": 0}, "on_each_pair's_order": {"agree": 5, "disagree": 0, "too_close_to_tell": 1}}, "PBE0-D3(BJ) against ωB97M-V": {"on_each_member's_sign": {"agree": 4, "disagree": 0}, "on_each_pair's_order": {"agree": 5, "disagree": 0, "too_close_to_tell": 1}, "mean_difference": -5.17, "mean_absolute_difference_as_percent_of_the_mean_size": 2.1, "mean_absolute_difference_in_changes_between_members_as_percent_of_their_mean_size": 12.8}, "r²SCAN-D4 against ωB97M-V": {"on_each_member's_sign": {"agree": 4, "disagree": 0}, "on_each_pair's_order": {"agree": 6, "disagree": 0}, "mean_difference": -21.9, "mean_absolute_difference_as_percent_of_the_mean_size": 8.9, "mean_absolute_difference_in_changes_between_members_as_percent_of_their_mean_size": 21.0}, "ωB97M(2) against ωB97M-V": {"on_each_member's_sign": {"agree": 4, "disagree": 0}, "on_each_pair's_order": {"agree": 6, "disagree": 0}, "mean_difference": 10.3, "mean_absolute_difference_as_percent_of_the_mean_size": 4.2, "mean_absolute_difference_in_changes_between_members_as_percent_of_their_mean_size": 29.3}, "CCSD(T) against ωB97M-V": {"on_each_member's_sign": {"agree": 3, "disagree": 0}, "on_each_pair's_order": {"agree": 3, "disagree": 0}, "mean_difference": 11.0, "mean_absolute_difference_as_percent_of_the_mean_size": 4.4, "mean_absolute_difference_in_changes_between_members_as_percent_of_their_mean_size": 15.9}}}, {"quantity": "the length of the bond that breaks, in Å", "methods_and_checks": ["Relaxed in PBE0-D3(BJ), in the DFT code. On 33 measured gas-phase bond lengths, PBE0-D3(BJ) is off by a mean of 0.009 Å (0.5%), and passes the marks that were set beforehand."], "members": [{"member": "BiH2(hmds) (Z = H)", "PBE0-D3(BJ)": 2.15}, {"member": "BiMe2(hmds) (Z = Me)", "PBE0-D3(BJ)": 2.175}, {"member": "BiCl2(hmds) (Z = Cl)", "PBE0-D3(BJ)": 2.106}, {"member": "Bi(hmds)3 (Z = hmds, bis(trimethylsilyl)amido)", "PBE0-D3(BJ)": 2.183}]}]}